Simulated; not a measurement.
{"formula": "Tl3CeY3Se8", "space_group": "R-3m", "property": "orbital make-up of the electronic states", "method": {"name": "r²SCAN+rVV10, with Löwdin's projections of the states", "program": "our DFT code", "known_error": "In our tests on 61 crystals, our DFT code and VASP agreed within 0.05 eV on a centre and 1 point on a share nine times in ten, but another choice of orbitals often changes a share by 10 to 60% of itself, and typically moves a centre by 0.1 eV, or by 0.3 for an early metal's d and 0.7 for a metal's p."}, "notes": ["Our DFT code projects the states on free atoms' orbitals, made orthogonal by Löwdin's method, and our own script averages over energy, so counts and shares are approximate.", "A shell's centre is the mean energy of the middle 80% of its filled states, over all its element's atoms, and its marks are the means around their 10% and 90% points. Its count includes its share of the bonds, so a formally empty shell has one too.", "Energies are from the valence-band top, and states are counted down to −12 eV, or −17 for Tl 6s, Tl 6p, Ce 5d, Y 4d and Se 4p. A shell may have gaps between its marks, so its centre is a mean and needn't be a level. Weight in a distant band can pull a mark far out, and the centre too.", "The shares of the highest filled and the lowest empty state are means over any states that are degenerate with them. Those within 0.3 eV can differ, since a flatter band nearby can outweigh that state.", "The rest of the states lies in shells that aren't named, such as most elements' outer s, or in no orbital, as between the atoms. Most metals' empty p shells aren't projected on, so their neighbours' counts and shares take in part of that weight.", "The d shells of Ce and Y are wide enough to take in part of the neighbours' states, so their weight in the filled states can be too high.", "These states are calculated without spin–orbit coupling, which would split Ce 4f, Se 4p and Tl 6p.", "The remaining notes are on the crystal's structure and ground state.", "r²SCAN leaves the 4f electron of trivalent Ce at the Fermi level, which can make an insulator a metal. A partly filled 4f shell has several states in r²SCAN, and a calculation can end in one that is up to 0.1 eV per atom above the lowest."], "caution": "The crystal's structure or ground state is in some doubt; see the notes after the results.", "structure": {"cell": {"a": 8.281, "c": 23.036}, "sites": [["Tl", "9d", 0.5, 0, 0.5], ["Ce", "3a", 0, 0, 0], ["Y", "9e", 0.5, 0, 0], ["Se", "6c", 0, 0, 0.2647], ["Se", "18h", 0.1664, 0.8336, 0.0685]], "relaxed_in": "r²SCAN+rVV10", "starting_structure": "a calculated one from the Alexandria database"}, "values": {"filled_shells": {"Tl 6s": {"electrons_per_atom": 1.9, "centre_eV": -4.61, "lower_mark_eV": -5.9, "upper_mark_eV": -1.2}, "Tl 6p": {"electrons_per_atom": 0.9, "centre_eV": null, "lower_mark_eV": null, "upper_mark_eV": -1.9}, "Ce 5d": {"electrons_per_atom": 2.1, "centre_eV": null, "lower_mark_eV": null, "upper_mark_eV": -1.7}, "Ce 4f": {"electrons_per_atom": 1.0, "centre_eV": -1.34, "lower_mark_eV": -2.3, "upper_mark_eV": -0.8}, "Y 4d": {"electrons_per_atom": 1.8, "centre_eV": null, "lower_mark_eV": null, "upper_mark_eV": -1.5}, "Se 4p": {"electrons_per_atom": 4.6, "centre_eV": -2.31, "lower_mark_eV": -3.8, "upper_mark_eV": -1.2}}, "shares_within_0.3_eV_of_the_valence_band_top_percent": {"Se 4p": 62, "Tl 6s": 19, "Ce 4f": 14, "Y 4d": 2, "Tl 6p": 1, "the rest": 2}, "shares_within_0.3_eV_of_the_conduction_band_bottom_percent": {"Ce 4f": 95, "Se 4p": 2, "Y 4d": 2}, "shares_of_the_highest_filled_state_percent": {"Se 4p": 58, "Ce 4f": 22, "Tl 6s": 18, "the rest": 2}, "shares_of_the_lowest_empty_state_percent": {"Ce 4f": 99, "Tl 6p": 1}}, "ground_state": {"method": "r²SCAN+rVV10", "program": "our DFT code", "energy_above_hull_meV_per_atom": 39, "magnetic_order": "none"}, "notes_on_the_results": {"notes": ["Part of Tl 6p lies far down, among the s bands, which pull its lower mark down to −12.5 eV, and can pull its centre too, which comes out at −4.51 eV, so neither is given as a value.", "Part of Ce 5d lies far down, among the s bands, which pull its lower mark down to −11.9 eV, and can pull its centre too, which comes out at −3.60 eV, so neither is given as a value.", "Part of Y 4d lies far down, among the s bands, which pull its lower mark down to −11.2 eV, and can pull its centre too, which comes out at −3.26 eV, so neither is given as a value.", "The remaining notes are on the crystal's structure and ground state.", "In r²SCAN+rVV10, a gap as narrow as this crystal's is often half the real one, or less.", "Its Ce comes out tetravalent, with no moment, which is doubtful in a compound without N, O, F or Cl: in our tests Ce was trivalent in all 30 such compounds that had a gap and a measured structure, though most of their formulas ask for that. So the real crystal, if it exists, may have moments on Ce, and then a narrower gap or none, whatever the method's usual error."]}, "run_times": {"this_property": ["Our DFT code, r²SCAN+rVV10 single point with density of states (15 atoms, 5×5×5 k-mesh, 8×8×8 k-mesh for the density of states): 93 s on 16 vCPUs (Intel Xeon)."]}}